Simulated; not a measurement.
{"step": "CHCCHCHCHC* → CHCCH* + CHCHC*", "face": "TiN(100)", "about": "Part of a network of reactions for the thermal atomic layer deposition of TiN on itself. The slab was cut from the crystal at rev-vdW-DF2's lattice (a = 4.230 Å), and is 6.4 Å thick, with its lowest 50% of atoms held and N and Ti outermost. In rev-vdW-DF2 it had the lowest surface energy of 6 endings with the film's own formula, of 6 low-index faces that aren't polar, each in its smallest cell. In rev-vdW-DF2's tests of this slab with Cl, CO and an adatom, a finer k-mesh than the energies' moved an energy of adsorption by up to 0.03 eV (1.4%), a wider cell (where the site was the same) by 0.010 eV (0.5%), and more held layers by 0.12 eV (6.2%), where the percentages are of those energies' mean size. Its low work function can bring the program's warning of density in the vacuum, but 7.5 Å more vacuum moved the energies of NH₃, NH₂ and Br by under 0.001 eV (0.1% of their binding). Vibrations are taken on a rigid slab, so by the reduced mass the stretch of a bond to one of its N, other than H's, can be a quarter or more too low.", "method": "Plane-wave PAW DFT in our DFT code. rev-vdW-DF2 made the structures and vibrations, from starts that learned potentials proposed, and r²SCAN+rVV10, optB88-vdW and RPBE are single points on those structures. optB88-vdW is close kin to rev-vdW-DF2, so their agreement shows little, and RPBE has no dispersion, so it binds large fragments too weakly. A star marks what is adsorbed. Each fragment is alone in its cell on a clean face, where a film that grows is crowded and rough. Energies are electronic, with no zero-point energy unless they say so. The slab is Ti48N48, with its lowest 48 atoms held, in a cell of 1.07 nm² by 22.5 Å, with a dipole correction. Its k-mesh is 2×2 shifted for structures and 3×3 for energies, which are extrapolated from a Gaussian smearing of 0.2 eV. Each energy had a search for lower electronic states. rev-vdW-DF2's also tested for a magnet, and the other methods have spin only where it found one. Wavenumbers are with the slab held still, so by the reduced mass the stretch of a bond to one of its atoms is too low, by up to about half where that atom is much the lighter. Reactants and products are each at their lowest found, and apart, from runs that aren't among those timed here. Atoms count as bonded within 1.22 times the sum of their covalent radii plus 0.1 Å, and hollows of different stacking aren't told apart.", "search": "The learned potential PET-MAD began 18 scans and 40 guesses with the bonds half made, and refined the lowest, which it also tried at 24 other places. Another learned potential climbed from 32 copies of the lowest tops. DFT tried 3 of the lowest paths, and a lower one may exist. Moves between sites and conformers are taken to be faster than the step. One calculator jumped between all these structures, which is the likely cause of any warning on its trajectory's energy.", "known_errors": ["Against 15 barriers of small molecules on Ru, Rh, Ir and NiAl, derived from measurements (three are those of functionals that match molecular beams, one of them RPBE), the mean absolute error was 0.41 eV (46% of the mean size) in rev-vdW-DF2, 0.50 (55%) in r²SCAN+rVV10, 0.35 (39%) in optB88-vdW and 0.16 (18%) in RPBE. On average rev-vdW-DF2 put the 7 from the gas 0.56 eV (77%) too low, the 5 splittings on the surface 0.29 eV (31%) too low and the 3 recombinations 0.28 eV (22%) too high. In rev-vdW-DF2, 29 differences between them of over 0.2 eV (0.87 on average) were 58% off, and 86% had the right sign. So rev-vdW-DF2 missed our pass mark (0.2 eV and 25%, with differences under 50% off and 85% right in sign). RPBE met it. Trends between faces are barely tested. No measured case had a halogen, a precursor or a large ligand, or was on Mo or a silicide.", "A random 162 steps were searched again on PET-MAD alone, about three times as hard and from another seed. In rev-vdW-DF2 its top was over 0.1 eV lower (about 14% of a typical barrier) in 24, and that much higher in 11. Only 10 of the lower ones were converged saddles that lead to the products, and those were at most 0.5 eV lower.", "As a test of the program alone, VASP made r²SCAN+rVV10 single points on the same structures for 1099 steps of smaller fragments without spin. Its barriers differed from our DFT code's by a mean 0.004 eV (0.6% of their mean size), and by at most 0.03."], "outcome": "The top is a saddle that was converged on DFT's forces, with a negative curvature along its mode. DFT relaxations from its two sides gave the structures before and after it. Those could stop at 0.05 eV/Å, so either may be a shelf and no true minimum.", "top_above_the_reactants_eV": {"rev-vdW-DF2": 1.58, "r²SCAN+rVV10": 1.49, "optB88-vdW": 1.5, "RPBE": 1.59, "range": "0.10 eV, 6% of their mean size (0.09 eV without RPBE)"}, "reaction_energy_eV": {"rev-vdW-DF2": 1.16, "r²SCAN+rVV10": 0.95, "optB88-vdW": 1.04, "RPBE": 0.98, "range": "0.21 eV, 20% of their mean size (0.21 eV without RPBE)", "signs": "agree"}, "rates": {"about": "By transition-state theory, at kT/h over the highest in free energy of the top and the two sides, with no tunnelling, diffusion or count of equivalent paths. Where two fragments meet, a constant is per site, and is to be multiplied by both coverages. The adsorbate's atoms vibrate harmonically on a rigid slab, with imaginary modes and those under 50 cm⁻¹ raised to that, which understates the entropy of what is loosely bound.", "°C": [200, 300, 400], "forward": {"rev-vdW-DF2_zero_point_change_to_the_top_eV": -0.12, "rev-vdW-DF2_prefactor_over_the_top_at_300_°C_per_s": "9.8e+12", "log10_rate_constant_per_s": {"rev-vdW-DF2": [-2.7, 0.1, 2.1], "r²SCAN+rVV10": [-1.7, 1.0, 2.8], "optB88-vdW": [-1.8, 0.8, 2.7], "RPBE": [-2.8, 0.0, 2.0], "range": [1.1, 1.0, 0.8], "range_without_RPBE": [1.0, 0.9, 0.7]}}, "backward": {"rev-vdW-DF2_zero_point_change_to_the_top_eV": 0.01, "rev-vdW-DF2_prefactor_over_the_top_at_300_°C_per_s": "2.2e+12", "log10_rate_constant_per_s": {"rev-vdW-DF2": [7.8, 8.6, 9.1], "r²SCAN+rVV10": [6.5, 7.5, 8.2], "optB88-vdW": [7.3, 8.2, 8.8], "RPBE": [5.6, 6.8, 7.6], "range": [2.2, 1.8, 1.5], "range_without_RPBE": [1.3, 1.1, 0.9]}}}, "in_rev-vdW-DF2": {"apart": {"CHCCHCHCHC*": "C to 1 N and 2 Ti; C to 1 Ti (×3)", "CHCCH*": "C to 1 Ti (×2)", "CHCHC*": "C to 1 N and 3 Ti; C to 1 Ti"}, "along_the_path": {"before": {"eV_against_the_top_on_the_structures_mesh": -1.43, "parting_C4–C6_Å": 1.44, "bonded": "C to 1 N and 2 Ti; C to 1 Ti (×3)"}, "top": {"eV_against_the_top_on_the_structures_mesh": 0.0, "parting_C4–C6_Å": 2.29, "bonded": "C to 1 N and 2 Ti; C to 1 Ti (×2); C to 2 Ti"}, "after": {"eV_against_the_top_on_the_structures_mesh": -0.26, "parting_C4–C6_Å": 3.46, "bonded": "C to 1 N and 3 Ti; C to 1 Ti (×3)"}}, "at_the_top": {"bonds_to_the_slab_Å": {"C1–N(s)": [1.4], "C1–Ti(s)": [2.11, 2.47], "C4–Ti(s)": [2.09], "C6–Ti(s)": [2.32, 2.62], "C9–Ti(s)": [2.22]}, "own_bonds_Å": {"C1–C2": 1.42, "C2–C4": 1.42, "C6–C8": 1.33, "C8–C9": 1.29}, "bader_charge_e": -1.3, "bader_charges_e": {"C1": -0.13, "C2": -0.07, "C4": -0.37, "C6": -0.28, "C8": -0.34, "C9": -0.26}, "work_function_eV": {"clean": 3.17, "with_it": 3.75}, "d_band_centre_of_the_bonded_atoms_when_clean_eV": 0.79, "largest_move_of_a_slab_atom_Å": 0.4, "wavenumbers_cm-1": "221i 93 139 173 222 277 304 318 433 456 484 521 562 601 691 725 779 829 869 928 1059 1141 1171 1215 1355 1776 3000 3024 3073 3094", "structure_Å": "C1 0.00 0.00 1.23; C2 -0.18 0.84 2.35; H3 -0.19 0.36 3.34; C4 -0.21 2.24 2.19; H5 -0.01 2.83 3.10; C6 -2.13 3.48 2.07; H7 -1.81 4.32 2.70; C8 -3.16 2.68 2.32; C9 -4.08 1.78 2.21; H10 -4.27 0.96 2.90; Ti(s) -2.07 0.08 -0.11; Ti(s) 0.48 -1.62 -0.04; N(s) 0.07 0.59 -0.04; Ti(s) -0.44 2.78 0.19; Ti(s) -2.83 4.23 -0.01; Ti(s) -4.50 1.78 0.03"}}, "run_times": ["a search for a fragment's poses with the learned potential PET-MAD (106 atoms): 536 s on 16 vCPUs (AMD EPYC).", "a search for a step's saddles with the learned potential PET-MAD (106 atoms): 902 s on 16 vCPUs (AMD EPYC).", "rev-vdW-DF2 search for a saddle and its ends in our DFT code, with the learned potential PET-MAD choosing the steps, 2 runs (106 atoms): 892 to 1,050 s each on 16 vCPUs (Intel Xeon).", "rev-vdW-DF2 relaxation of a slab in our DFT code (96 atoms): 72 s on 16 vCPUs (Intel Xeon).", "rev-vdW-DF2 single point on a slab in our DFT code, with a search for lower electronic states, 3 runs (96 to 106 atoms): 50 to 567 s each on 16 vCPUs (AMD EPYC, Intel Xeon).", "r²SCAN+rVV10 single point on a slab in our DFT code, with a search for lower electronic states, 2 runs (96 to 106 atoms): 131 to 207 s each on 16 vCPUs (AMD EPYC, Intel Xeon).", "optB88-vdW single point on a slab in our DFT code, with a search for lower electronic states, 2 runs (96 to 106 atoms): 77 to 105 s each on 16 vCPUs (Intel Xeon).", "RPBE single point on a slab in our DFT code, with a search for lower electronic states, 2 runs (96 to 106 atoms): 47 to 85 s each on 16 vCPUs (Intel Xeon).", "searches for saddles and their ends with a learned potential, and not DFT (106 atoms): 24 s on one shared H100.", "rev-vdW-DF2 force constants of an adsorbate by finite differences in our DFT code, 2 runs (106 atoms): 371 to 1,421 s each on 16 vCPUs (AMD EPYC, Intel Xeon)."]}